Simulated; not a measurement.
{"formula": "NiTiO3", "space_group": "P1", "property": "band gap and magnetic moments under pressure", "method": {"name": "r²SCAN+U (U = 2.4 eV on Ni and 1.4 eV on Ti), from cells of slightly less and more volume with the shape and atoms relaxed, at 0 K", "program": "dft", "known_error": "In our tests of r²SCAN on nine mostly stiff crystals without moments, the gap's dE/d ln V was on average 1.0 eV from the measured one and its dE/dP 7 meV per GPa, though a soft crystal's error per GPa can be many times that, and those tests say nothing of a magnet's slopes."}, "notes": ["The remaining notes are on the crystal's structure and ground state.", "In our tests on oxides of divalent Mn or Ni, the gap in r²SCAN with a U was mostly too narrow, by up to 1.8 eV.", "r²SCAN+U can choose the wrong magnetic order, or give one to a crystal that really has none."], "caution": "The crystal's structure or ground state is in some doubt; see the notes after the results.", "values": {"gap_slope_with_pressure_meV_per_GPa": -12.1, "gap_slope_with_log_volume_eV": 2.4, "least_direct_gap_slope_with_log_volume_eV": 1.93, "log_moment_slope_with_log_volume": 0.03, "hydrostatic_bulk_modulus_GPa": 199}, "structure": {"cell": {"a": 5.451, "b": 8.965, "c": 8.966, "alpha": 68.46, "beta": 84.95, "gamma": 85.05}, "sites": [["Ni", "1a", 0, 0, 0], ["Ni", "1a", 0.0001, 0.2518, 0.2455], ["Ni", "1a", 0.0835, 0.3993, 0.8997], ["Ni", "1a", 0.0905, 0.8975, 0.3956], ["Ni", "1a", 0.4858, 0.7485, 0.2519], ["Ni", "1a", 0.4893, 0.2515, 0.7458], ["Ni", "1a", 0.5897, 0.3985, 0.3972], ["Ni", "1a", 0.9915, 0.7474, 0.7457], ["Ti", "1a", 0.005, 0.5004, 0.5012], ["Ti", "1a", 0.0681, 0.6601, 0.1458], ["Ti", "1a", 0.0774, 0.1449, 0.6452], ["Ti", "1a", 0.4944, 0.496, 0.0044], ["Ti", "1a", 0.4962, 0.0093, 0.4869], ["Ti", "1a", 0.5784, 0.6422, 0.6475], ["Ti", "1a", 0.5837, 0.9023, 0.8933], ["Ti", "1a", 0.6036, 0.1453, 0.1349], ["O", "1a", 0.131, 0.3505, 0.691], ["O", "1a", 0.1367, 0.9592, 0.5976], ["O", "1a", 0.137, 0.842, 0.1994], ["O", "1a", 0.1466, 0.4656, 0.0994], ["O", "1a", 0.2763, 0.5448, 0.3553], ["O", "1a", 0.3014, 0.5994, 0.79], ["O", "1a", 0.3043, 0.0392, 0.8477], ["O", "1a", 0.3153, 0.1017, 0.2915], ["O", "1a", 0.439, 0.1908, 0.5438], ["O", "1a", 0.4465, 0.2949, 0.957], ["O", "1a", 0.446, 0.7031, 0.0336], ["O", "1a", 0.45, 0.7941, 0.4604], ["O", "1a", 0.6271, 0.8592, 0.6963], ["O", "1a", 0.6273, 0.9548, 0.0929], ["O", "1a", 0.6348, 0.3591, 0.1877], ["O", "1a", 0.6373, 0.458, 0.5986], ["O", "1a", 0.7693, 0.5489, 0.8523], ["O", "1a", 0.7798, 0.0472, 0.3519], ["O", "1a", 0.7978, 0.0968, 0.7887], ["O", "1a", 0.8012, 0.5997, 0.2932], ["O", "1a", 0.9344, 0.1996, 0.0493], ["O", "1a", 0.9334, 0.791, 0.9523], ["O", "1a", 0.9392, 0.6882, 0.5479], ["O", "1a", 0.9476, 0.2921, 0.4586]], "relaxed_in": "r²SCAN+U (U = 2.4 eV on Ni and 1.4 eV on Ti)", "starting_structure": "a calculated one from the Materials Project"}, "ground_state": {"method": "r²SCAN+U", "program": "dft", "energy_above_hull_meV_per_atom": 18, "band_gap_eV": 2.59, "magnetic_order": "ferrimagnetic", "kind_of_order_is_decided_in_this_method": false}, "notes_on_the_results": {"notes": ["With 2% less and more volume (steps of 0.02 in ln V), and the shape and atoms relaxed, in the same magnetic order, the pressure changes by +4.17 and −3.79 GPa, which is a bulk modulus of 199 GPa. Each 1% of volume changes a by 0.40%, b by 0.31% and c by 0.32%, and the angles too.", "The r²SCAN+U gap changes by −48 meV when squeezed and by +49 meV when stretched, so dE/d ln V is 2.40 eV and dE/dP is −12.1 meV per GPa.", "The least direct gap changes by −38 meV when squeezed and by +39 meV when stretched, so its dE/d ln V is 1.93 eV and its dE/dP is −9.7 meV per GPa.", "The integral of the spin density's size, which is 0.40 μB per atom, changes by −0.06% when squeezed and by +0.05% when stretched, so d ln m/d ln V is 0.03. The net moment doesn't change.", "The remaining notes are on the crystal's structure and ground state.", "The crystal lies 18 meV per atom above another structure of this formula, a measured one (COD 9007389) in space group R-3.", "The magnetic order is undecided, since the lowest states are too close to rank with confidence.", "The gap depends on the order: in r²SCAN+U and on the same k-points, another state, with opposed spins and no net moment, has a gap that is 0.06 eV wider."]}, "run_times": {"this_property": ["r²SCAN+U relaxation in a fixed cell, 9 runs (40 atoms, 112 k-points, spin-polarised): from 4.2 min (2 steps) to 8.2 min (5 steps) on 16 vCPUs (AMD EPYC), summing to 57 min.", "r²SCAN+U single point with band energies, 3 runs (40 atoms, 112 k-points, spin-polarised): from 2.7 min (bands at 78 k-points) to 2.9 min (bands at 77 k-points) on 16 vCPUs (AMD EPYC), summing to 8.4 min.", "Together these used 17 vCPU-hours."]}}